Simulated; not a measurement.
{"step": "CH2CCHCH* + O* → CHCHCCH* + OH*", "face": "Ru(10-15)", "about": "Part of a network of reactions for the thermal atomic layer deposition of Ru on itself. The slab was cut from the crystal at rev-vdW-DF2's lattice (a = 2.711, c = 4.276 Å), and is 7.2 Å thick, with its lowest 50% of atoms held. It has narrow (0001) terraces, between steps of both close-packed sorts. In rev-vdW-DF2's tests of this slab with Cl, CO and an adatom, a finer k-mesh than the energies' moved an energy of adsorption by up to 0.01 eV (0.6%), a wider cell (where the site was the same) by 0.01 eV (0.6%), and more held layers by 0.13 eV (7.0%), where the percentages are of those energies' mean size.", "method": "Plane-wave PAW DFT in our DFT code. rev-vdW-DF2 made the structures and vibrations, from starts that learned potentials proposed, and r²SCAN+rVV10, optB88-vdW and RPBE are single points on those structures. optB88-vdW is close kin to rev-vdW-DF2, so their agreement shows little, and RPBE has no dispersion, so it binds large fragments too weakly. A star marks what is adsorbed. Each fragment is alone in its cell on a clean face, where a film that grows is crowded and rough. Energies are electronic, with no zero-point energy unless they say so. The slab is Ru80, with its lowest 40 atoms held, in a cell of 1.35 nm² by 22.5 Å, with a dipole correction. Its k-mesh is 2×2 shifted for structures and 3×3 for energies, which are extrapolated from a Gaussian smearing of 0.2 eV. Each energy had a search for lower electronic states. rev-vdW-DF2's also tested for a magnet, and the other methods have spin only where it found one. Wavenumbers are with the slab held still, so by the reduced mass the stretch of a bond to one of its atoms is too low, by up to about half where that atom is much the lighter. Reactants and products are each at their lowest found, and apart, from runs that aren't among those timed here. Atoms count as bonded within 1.22 times the sum of their covalent radii plus 0.1 Å, and hollows of different stacking aren't told apart.", "search": "The learned potential PET-MAD began 18 scans and 40 guesses with the bonds half made, and refined the lowest, which it also tried at 24 other places. Another learned potential climbed from 32 copies of the lowest tops. DFT tried 3 of the lowest paths, and a lower one may exist. Moves between sites and conformers are taken to be faster than the step. One calculator jumped between all these structures, which is the likely cause of any warning on its trajectory's energy.", "known_errors": ["Against 15 barriers of small molecules on Ru, Rh, Ir and NiAl, derived from measurements (three are those of functionals that match molecular beams, one of them RPBE), the mean absolute error was 0.41 eV (46% of the mean size) in rev-vdW-DF2, 0.50 (55%) in r²SCAN+rVV10, 0.35 (39%) in optB88-vdW and 0.16 (18%) in RPBE. On average rev-vdW-DF2 put the 7 from the gas 0.56 eV (77%) too low, the 5 splittings on the surface 0.29 eV (31%) too low and the 3 recombinations 0.28 eV (22%) too high. In rev-vdW-DF2, 29 differences between them of over 0.2 eV (0.87 on average) were 58% off, and 86% had the right sign. So rev-vdW-DF2 missed our pass mark (0.2 eV and 25%, with differences under 50% off and 85% right in sign). RPBE met it. Trends between faces are barely tested. No measured case had a halogen, a precursor or a large ligand, or was on Mo or a silicide.", "A random 162 steps were searched again on PET-MAD alone, about three times as hard and from another seed. In rev-vdW-DF2 its top was over 0.1 eV lower (about 14% of a typical barrier) in 24, and that much higher in 11. Only 10 of the lower ones were converged saddles that lead to the products, and those were at most 0.5 eV lower.", "As a test of the program alone, VASP made r²SCAN+rVV10 single points on the same structures for 1099 steps of smaller fragments without spin. Its barriers differed from our DFT code's by a mean 0.004 eV (0.6% of their mean size), and by at most 0.03."], "outcome": "The top is a saddle that was converged on DFT's forces, with a negative curvature along its mode. DFT relaxations from its two sides gave the structures before and after it. Those could stop at 0.05 eV/Å, so either may be a shelf and no true minimum.", "top_above_the_reactants_eV": {"rev-vdW-DF2": 1.34, "r²SCAN+rVV10": 1.46, "optB88-vdW": 1.39, "RPBE": 1.34, "range": "0.12 eV, 9% of their mean size (0.12 eV without RPBE)"}, "reaction_energy_eV": {"rev-vdW-DF2": 0.11, "r²SCAN+rVV10": 0.08, "optB88-vdW": 0.18, "RPBE": 0.14, "range": "0.10 eV, 78% of their mean size (0.10 eV without RPBE)", "signs": "agree"}, "rates": {"about": "By transition-state theory, at kT/h over the highest in free energy of the top and the two sides, with no tunnelling, diffusion or count of equivalent paths. Where two fragments meet, a constant is per site, and is to be multiplied by both coverages. The adsorbate's atoms vibrate harmonically on a rigid slab, with imaginary modes and those under 50 cm⁻¹ raised to that, which understates the entropy of what is loosely bound.", "°C": [200, 300, 400], "forward": {"rev-vdW-DF2_zero_point_change_to_the_top_eV": -0.16, "rev-vdW-DF2_prefactor_over_the_top_at_300_°C_per_s": "6.6e+12", "log10_rate_constant_per_s": {"rev-vdW-DF2": [0.2, 2.4, 4.0], "r²SCAN+rVV10": [-1.0, 1.4, 3.2], "optB88-vdW": [-0.3, 2.0, 3.7], "RPBE": [0.2, 2.5, 4.1], "range": [1.2, 1.1, 0.9], "range_without_RPBE": [1.2, 1.0, 0.8]}}, "backward": {"rev-vdW-DF2_zero_point_change_to_the_top_eV": -0.11, "rev-vdW-DF2_prefactor_over_the_top_at_300_°C_per_s": "3.0e+12", "log10_rate_constant_per_s": {"rev-vdW-DF2": [0.5, 2.6, 4.1], "r²SCAN+rVV10": [-1.0, 1.4, 3.0], "optB88-vdW": [0.8, 2.9, 4.3], "RPBE": [0.9, 2.9, 4.4], "range": [1.9, 1.5, 1.4], "range_without_RPBE": [1.8, 1.5, 1.3]}}}, "in_rev-vdW-DF2": {"apart": {"CH2CCHCH*": "C to 2 Ru (×3)", "O*": "O to 2 Ru", "CHCHCCH*": "C to 2 Ru (×2); C to 1 Ru; C to 3 Ru", "OH*": "O to 2 Ru"}, "along_the_path": {"before": {"eV_against_the_top_on_the_structures_mesh": -0.93, "parting_C6–H8_Å": 1.1, "forming_H8–O9_Å": 3.21, "bonded": "C to 2 Ru; C to 1 Ru (×2); C to 3 Ru; O to 2 Ru"}, "top": {"eV_against_the_top_on_the_structures_mesh": 0.0, "parting_C6–H8_Å": 1.37, "forming_H8–O9_Å": 1.33, "bonded": "C to 2 Ru (×2); C to 1 Ru; C to 3 Ru; O to 2 Ru"}, "after": {"eV_against_the_top_on_the_structures_mesh": -0.85, "parting_C6–H8_Å": 2.78, "forming_H8–O9_Å": 0.98, "bonded": "C to 2 Ru (×2); C to 1 Ru; C to 3 Ru; O to 2 Ru"}}, "at_the_top": {"bonds_to_the_slab_Å": {"C1–Ru(s)": [2.02, 2.17], "C3–Ru(s)": [2.27], "C5–Ru(s)": [2.0, 2.41, 2.53], "C6–Ru(s)": [2.24, 2.3], "O9–Ru(s)": [1.98, 2.04]}, "own_bonds_Å": {"C1–H2": 1.1, "C1–C3": 1.43, "C3–H4": 1.1, "C3–C5": 1.44, "C5–C6": 1.42, "C6–H7": 1.1, "C6–H8": 1.37}, "bader_charge_e": -1.46, "bader_charges_e": {"C1": -0.34, "H2": 0.05, "C3": -0.08, "H4": 0.05, "C5": -0.26, "C6": -0.4, "H7": 0.05, "H8": 0.38, "O9": -0.92}, "work_function_eV": {"clean": 4.87, "with_it": 4.77}, "d_band_centre_of_the_bonded_atoms_when_clean_eV": -1.42, "largest_move_of_a_slab_atom_Å": 0.12, "wavenumbers_cm-1": "1472i 167 205 235 252 330 396 403 435 469 534 558 590 639 734 850 919 1008 1044 1083 1182 1214 1262 1369 2928 2966 2997", "structure_Å": "C1 0.00 0.00 1.61; H2 -0.80 0.00 2.37; C3 1.14 -0.83 1.85; H4 1.22 -1.44 2.76; C5 2.22 -0.79 0.91; C6 3.50 -1.38 0.75; H7 3.91 -2.12 1.47; H8 4.45 -0.39 0.85; O9 5.52 0.36 1.09; Ru(s) -0.31 1.28 0.07; Ru(s) -0.05 -1.50 0.04; Ru(s) 1.94 0.19 -0.82; Ru(s) 2.30 -2.56 -0.72; Ru(s) 4.28 -1.02 -1.38; Ru(s) 6.22 1.88 -0.07; Ru(s) 6.64 -0.72 -0.12"}}, "run_times": ["a search for a fragment's poses with the learned potential PET-MAD (88 atoms): 636 s on 16 vCPUs (AMD EPYC).", "a search for a step's saddles with the learned potential PET-MAD (89 atoms): 1,773 s on 16 vCPUs (Intel Xeon).", "rev-vdW-DF2 search for a saddle and its ends in our DFT code, with the learned potential PET-MAD choosing the steps (89 atoms): 1,616 s on 16 vCPUs (Intel Xeon).", "rev-vdW-DF2 relaxation of a slab in our DFT code (80 atoms): 45 s on 16 vCPUs (AMD EPYC).", "rev-vdW-DF2 single point on a slab in our DFT code, with a search for lower electronic states, 3 runs (80 to 89 atoms): 29 to 577 s each on 16 vCPUs (AMD EPYC).", "r²SCAN+rVV10 single point on a slab in our DFT code, with a search for lower electronic states, 2 runs (80 to 89 atoms): 156 to 217 s each on 16 vCPUs (AMD EPYC).", "optB88-vdW single point on a slab in our DFT code, with a search for lower electronic states, 2 runs (80 to 89 atoms): 54 to 189 s each on 16 vCPUs (AMD EPYC, Intel Xeon).", "RPBE single point on a slab in our DFT code, with a search for lower electronic states, 2 runs (80 to 89 atoms): 37 to 46 s each on 16 vCPUs (AMD EPYC).", "searches for saddles and their ends with a learned potential, and not DFT (89 atoms): 31 s on one shared H100.", "rev-vdW-DF2 force constants of an adsorbate by finite differences in our DFT code, 2 runs (89 atoms): 678 to 1,501 s each on 16 vCPUs (AMD EPYC, Intel Xeon)."]}